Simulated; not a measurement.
{"formula": "CdSnSbAs", "space_group": "Cc", "property": "Seebeck coefficient against doping and temperature", "of": {"carriers": "holes"}, "method": {"name": "Boltzmann equation at a constant relaxation time, on r²SCAN's bands with spin–orbit coupling and without rVV10", "program": "The DFT code and BoltzTraP2 26.3.1", "known_error": "In our tests on six undoped semimetals at 300 K, it had the wrong sign in four, and missed the measured coefficients by 9 to 177 μV/K. In later tests with the DFT code on ScAs and WSi₂, whose bands overlap by over 1 eV, it had the right signs, and missed their small coefficients by up to 7 μV/K. In our tests on 18 doped crystals with gaps under 1 eV in r²SCAN, it missed 76 measured coefficients by 24 μV/K in the median, and nine in ten by under 100."}, "notes": ["BoltzTraP2 interpolated the bands from 465 k-points that symmetry leaves distinct, and misses further points near the edges by about 4 meV.", "The undoped values hang on the gap, and the coefficient above all on the assumption that electrons and holes have the same relaxation time.", "Each mass is that of one parabolic band with as many holes and the same conductivity or Seebeck coefficient. Those are of the holes alone, and count the undoped crystal's own among them.", "The values without an axis are for grains of all orientations side by side. In so low a symmetry the axes are the conductivity's principal ones, which are found anew at each doping and temperature.", "While one sign of carrier conducts, the coefficient depends on how the relaxation time changes with energy, and not on its length. The second set of values has scattering in proportion to the density of states, which in doped crystals missed measurements by more, nearly always falling short, and sometimes had the wrong sign.", "Doping only moves the Fermi level in the static crystal's bands, which is crude at 10²¹ per cm³. Phonon drag and polarons are left out, and whether the crystal can be so doped or so heated isn't calculated."], "caution": "Some of these results are doubtful; see the notes after them.", "values": {"net_doping_per_cm3": [1e+18, 1e+19, 1e+20, 1e+21], "seebeck_coefficient_microvolt_per_K": {"300 K": [33, 177, 84, 33], "600 K": [-40, 139, 153, 65], "900 K": [-49, 46, 197, 93]}, "seebeck_coefficient_with_scattering_by_density_of_states_microvolt_per_K": {"300 K": [-143, -90, 33, 2], "600 K": [-79, -132, -28, 8], "900 K": [-55, -84, -115, 11]}, "seebeck_coefficient_by_axis_microvolt_per_K": {"best conducting": {"300 K": [36, 170, 81, 31], "600 K": [-32, 141, 148, 62], "900 K": [-38, 55, 192, 89]}, "second": {"300 K": [48, 183, 84, 32], "600 K": [-40, 148, 153, 63], "900 K": [-55, 45, 197, 90]}, "third": {"300 K": [7, 184, 91, 36], "600 K": [-53, 125, 163, 71], "900 K": [-60, 33, 207, 100]}}, "conductivity_over_relaxation_time_1e18_per_ohm_m_s": {"300 K": [0.3, 0.9, 6.3, 47], "600 K": [1.1, 1.1, 6.1, 46], "900 K": [2.1, 1.9, 5.9, 44]}, "conductivity_over_relaxation_time_by_axis_1e18_per_ohm_m_s": {"best conducting": {"300 K": [0.44, 1.3, 8.7, 60], "600 K": [1.4, 1.5, 8.3, 58], "900 K": [2.7, 2.5, 7.8, 55]}, "second": {"300 K": [0.25, 0.81, 5.9, 43], "600 K": [0.93, 0.99, 5.7, 42], "900 K": [1.9, 1.7, 5.4, 40]}, "third": {"300 K": [0.21, 0.55, 4.4, 38], "600 K": [0.83, 0.79, 4.4, 38], "900 K": [1.7, 1.5, 4.4, 36]}}, "undoped_seebeck_coefficient_microvolt_per_K": {"300 K": -74, "600 K": -59, "900 K": -58}, "undoped_seebeck_coefficient_with_scattering_by_density_of_states_microvolt_per_K": {"300 K": -111, "600 K": -69, "900 K": -52}, "undoped_seebeck_coefficient_by_axis_microvolt_per_K": {"best conducting": {"300 K": -69, "600 K": -51, "900 K": -48}, "second": {"300 K": -71, "600 K": -62, "900 K": -65}, "third": {"300 K": -87, "600 K": -70, "900 K": -68}}, "undoped_conductivity_over_relaxation_time_1e18_per_ohm_m_s": {"300 K": 0.36, "600 K": 1.1, "900 K": 2.2}, "undoped_conductivity_over_relaxation_time_by_axis_1e18_per_ohm_m_s": {"best conducting": {"300 K": 0.52, "600 K": 1.5, "900 K": 2.8}, "second": {"300 K": 0.29, "600 K": 1.0, "900 K": 2.0}, "third": {"300 K": 0.27, "600 K": 0.9, "900 K": 1.7}}, "undoped_carriers_of_each_sign_per_cm3": {"300 K": 5.1e+17, "600 K": 2.2e+18, "900 K": 5.9e+18}, "fermi_level_below_the_valence_band_top_eV": {"300 K": [-0.02, 0.04, 0.16, 0.45], "600 K": [-0.09, -0.02, 0.13, 0.44], "900 K": [-0.15, -0.09, 0.09, 0.41]}, "conductivity_mass_in_electron_masses": {"300 K": [0.27, 0.32, 0.44, 0.6], "600 K": [0.39, 0.4, 0.46, 0.61], "900 K": [0.46, 0.46, 0.5, 0.64]}, "seebeck_mass_in_electron_masses": {"300 K": [0.35, 0.41, 0.64, 1.1], "600 K": [0.54, 0.56, 0.69, 1.1], "900 K": [0.68, 0.69, 0.78, 1.1]}, "highest_power_factor_over_relaxation_time_1e10_W_per_m_K2_s": {"300 K": 5.1, "600 K": 19, "900 K": 38}, "doping_at_that_power_factor_per_cm3": {"300 K": 1e+21, "600 K": 1e+21, "900 K": 9e+20}, "seebeck_coefficient_at_that_power_factor_microvolt_per_K": {"300 K": 33, "600 K": 65, "900 K": 99}, "with_a_coefficient_of_at_least_100_microvolt_per_K": {"highest_power_factor_over_relaxation_time_1e10_W_per_m_K2_s": {"300 K": 4.3, "600 K": 18, "900 K": 38}, "doping_at_that_power_factor_per_cm3": {"300 K": 6e+19, "600 K": 3e+20, "900 K": 8e+20}, "seebeck_coefficient_at_that_power_factor_microvolt_per_K": {"300 K": 100, "600 K": 101, "900 K": 100}}, "gap_of_these_bands_eV": 0.02}, "structure": {"cell": {"a": 8.949, "b": 8.951, "c": 7.598, "beta": 125.32}, "sites": [["Cd", "4a", 0, 0.1382, 0], ["Sn", "4a", 0.0237, 0.3849, 0.5001], ["Sb", "4a", 0.1389, 0.1237, 0.7504], ["As", "4a", 0.1379, 0.3771, 0.2497]], "relaxed_in": "r²SCAN+rVV10", "starting_structure": "a calculated one from the Open Quantum Materials Database"}, "ground_state": {"method": "r²SCAN+rVV10", "program": "dft", "energy_above_hull_meV_per_atom": 9, "magnetic_order": "none"}, "notes_on_the_results": {"notes": ["The undoped crystal's own electrons and holes change the coefficient by 10 μV/K or more up to 10¹⁹ per cm³ at 300 K, up to 10¹⁹ at 600 K and up to 10²⁰ at 900 K, and the second set's often at heavier doping and lower temperature too. Those values, of which some even have their sign reversed, hang on the gap, and on giving electrons and holes the same relaxation time. r²SCAN usually makes a gap too narrow. HSE06 gives these bands a gap of 0.09 eV.", "The bands have a gap of 0.02 eV, against a gap or overlap of under 0.05 eV without spin–orbit coupling. A narrow gap or an overlap can change much with the method, and these results with it.", "Within 0.3 eV of their top, the valence bands have maxima at a point near k = (0, 0.06, 0) (2 valleys, with one spin) and at Γ (one valley, 0.20 eV lower). Here k is in the reciprocal axes of the conventional cell. Valleys with a barrier of under 15 meV between them count as one. Where the coupling parts the spins, a valley that is named for a point may lie beside it.", "If the real crystal has a gap, even HSE06 may leave it too narrow or closed, since the structure was relaxed without one, which can move the bonds that set it.", "The highest power factor is sought among the dopings of 10¹⁷ to 10²¹ per cm³ that give the coefficient the carriers' own sign, and leave the Fermi level within 0.5 eV of the gap. At 300 and 600 K it is still rising at one of those limits. At 300, 600 and 900 K its coefficient is under 100 μV/K in size, so the carriers' own conduction of heat would leave a poor thermoelectric.", "The remaining notes are on the crystal's structure and ground state.", "The ground state's bands, in r²SCAN+rVV10, touch or overlap only slightly, and that functional can close a real gap."]}, "run_times": {"this_property": ["r²SCAN single point, 2 runs (8 atoms): 6 s (36 k-points) and 35 s (384 k-points) on 4 vCPUs.", "r²SCAN single point with band energies, 3 runs (8 atoms, 200 k-points): from 9 s (bands at 32 k-points) to 24 s (bands at 17 k-points) on 16 vCPUs, summing to 53 s.", "r²SCAN single point with band energies (8 atoms, 200 k-points, bands at 4 k-points): 29 s on 4 vCPUs (Intel Xeon 6975P-C).", "r²SCAN+SOC single point with band energies, 4 runs (8 atoms, 200 k-points): from 52 s (bands at 44 k-points) to 96 s (bands at 152 k-points) on 16 vCPUs (AMD EPYC), summing to 5.3 min.", "BoltzTraP2, band interpolation and Boltzmann transport (8 atoms, 10 bands, 465 irreducible k-points): 25 s on 4 vCPUs (AMD EPYC).", "BoltzTraP2, band interpolation and search for valleys (8 atoms, 10 bands, 465 irreducible k-points): 15 s on 4 vCPUs (AMD EPYC).", "Together these used 1.8 vCPU-hours."]}}